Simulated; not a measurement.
{"formula": "BaMgF4", "space_group": "Cmc2_1", "property": "vacancy", "of": {"defect": "Mg vacancy", "charge": 0}, "method": {"name": "r²SCAN supercell, relaxed in a fixed cell", "program": "dft", "known_error": "In 25 pure metals the vacancy's energy was 0.3 eV from the measured one on average and up to 1.1 eV off, and five vacancies other than O's in compounds with a gap were 0.2 to 1.1 eV too low; no alloy or metallic compound was checked, and of magnetic compounds only two oxides, whose O vacancies were 0.3 and 0.9 eV too high."}, "notes": ["It is in a supercell of 72 atoms that repeats every 11.2 Å.", "In the compound the chemical potential of Mg is at most its element's, and wherever it is lower, the vacancy costs less by as much.", "Only the neutral defect was calculated, though in a crystal with a gap a charged one may cost less.", "The remaining notes are on the crystal's structure and ground state.", "The gap of a halide in r²SCAN is typically 25 to 35% too narrow, by our tests."], "caution": "Some of these results are doubtful; see the notes after them.", "structure": {"cell": {"a": 4.124, "b": 14.477, "c": 5.819}, "sites": [["Ba", "4a", 0, 0.148, 0], ["Mg", "4a", 0, 0.4141, 0.0366], ["F", "4a", 0, 0.079, 0.5453], ["F", "4a", 0, 0.3039, 0.2337], ["F", "4a", 0, 0.333, 0.772], ["F", "4a", 0, 0.4753, 0.3462]], "relaxed_in": "r²SCAN", "starting_structure": "a measured one from the Crystallography Open Database"}, "values": {"formation_energy_with_its_atom_put_in_its_element_eV": 12.73, "element_as": "hcp Mg (space group P6_3/mmc)", "change_of_net_moment_muB": 0.0}, "ground_state": {"method": "r²SCAN", "program": "dft", "energy_above_hull_meV_per_atom": 4, "magnetic_order": "none"}, "notes_on_the_results": {"notes": ["Those differ slightly, which adds to the error of any difference between the runs, and can by itself fail a check.", "With no atom moved, it would take 14.61 eV in a run without spin, and perhaps far less with spin.", "Relaxing moves the nearest atoms: 6 F by between 1.13 Å inwards and 0.34 Å outwards. The distances that shorten by 0.4 Å or more, to under 3.6 Å, are 2 Ba–F from 3.30 to 2.73 Å, 2 Ba–F from 3.82 to 2.79 Å, 2 Ba–F from 3.31 to 2.84 Å, 2 Ba–F from 3.82 to 3.37 Å, 1 F–F from 2.72 to 1.58 Å, 1 F–F from 2.81 to 1.84 Å and 7 more, which may include new bonds.", "The crystal's gap in r²SCAN is 8.00 eV, and the vacancy leaves 4.0 electrons in it, about 0.4 eV above the valence band, and 2.0 empty states in it, about 2.3 eV above the valence band. Further filled levels lie up to about 0.3 eV above the valence band.", "Many real oxides, nitrides and halides trap a hole on one or two anions beside a cation's vacancy, and a functional without exact exchange tends to spread it. So such a vacancy's empty levels may lie much deeper in the gap, and nothing here shows that it is a shallow acceptor.", "A learned potential (PET-OMat) gave DFT its first guess. It also pushed the atoms around this vacancy to look for other minima, and the lowest that it reached in that way led DFT to the form that counts. Such a search can miss a still lower one. Four further starting structures for DFT had a new bond between two of the vacancy's anions. Those gave no clearly lower form. Also relaxed: the same site from its first guess, 0.16 eV higher (its largest move is F's 1.11 Å, its shortest new contact is F–F at 1.48 Å and its highest filled level lies about 0.4 eV above the valence band); the same site from a starting structure with bonded anions, 0.31 eV higher (its largest move is F's 0.75 Å, its shortest new contact is F–F at 1.97 Å and its highest filled level lies about 0.5 eV above the valence band); the same site from the undistorted crystal, 0.40 eV higher (its largest move is F's 0.64 Å and its shortest new contact is F–F at 1.96 Å)."]}, "run_times": {"this_property": ["The learned potential PET-OMat, relaxations of a supercell with a vacancy (71 atoms, 1 defect position): 88 s on 16 vCPUs (AMD EPYC).", "r²SCAN relaxation in a fixed cell, 11 runs (8 k-points): from 19 s (72 atoms, 5 steps) to 2.4 min (71 atoms, spin-polarised, 15 steps) on 16 vCPUs (AMD EPYC), summing to 12 min.", "r²SCAN single point, 20 runs (71 atoms): from 21 s (8 k-points) to 63 s (8 k-points, spin-polarised) on 16 vCPUs (AMD EPYC), summing to 12 min.", "r²SCAN single point, 2 runs (12 atoms): 9 s (48 k-points) and 18 s (96 k-points) on 4 vCPUs.", "r²SCAN single point (71 atoms, 8 k-points, spin-polarised): 3.7 min on 16 vCPUs (AMD EPYC).", "Together these used 7.9 vCPU-hours.", "Its runs, timed or not, include those on the perfect crystal, but not any shared ones behind its element's energy."]}}